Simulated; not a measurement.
{"formula": "Na3Sc3USe8", "space_group": "R-3m", "property": "effective masses", "method": {"name": "r²SCAN+rVV10 without spin–orbit coupling or phonons, as the bare bands' conductivity masses, averaged over each edge's carriers at 300 K", "program": "The DFT code and BoltzTraP2 26.3.1"}, "notes": ["A carrier's mass is the harmonic mean over directions.", "The distance to the next band is the least at one k-point, among the states within 0.1 eV of the edge.", "The masses are averaged over magnetic domains.", "The moments are held in their order, which a real crystal may have lost at 300 K. Another order, even of nearly the same energy, can halve or double a heavy mass.", "Values are capped at 50 mₑ. A heavier mass is only rough, and the interpolation's noise can make it far too light.", "In reality an actinide's 5f bands are much changed by spin–orbit coupling and by correlation, which are left out, so the figures for any edge that is made of them are only a rough guide.", "The remaining notes are on the crystal's structure and ground state.", "A partly filled 5f shell has several states in r²SCAN, and a calculation can end in one that is up to 0.1 eV per atom above the lowest, with another gap and another ranking of the magnetic orders.", "The ground state's moments on uranium are the spins alone, without the orbital moments that spin–orbit coupling brings. The real moments on uranium, and their order, may be quite different, or they may vanish.", "r²SCAN puts the filled 5f levels of uranium too high and the empty ones too low, so the real gap may be much wider than r²SCAN's.", "r²SCAN+rVV10 can choose the wrong magnetic order, or give one to a crystal that really has none."], "caution": "Some of these results are doubtful; see the notes after them.", "structure": {"cell": {"a": 7.904, "c": 20.475}, "sites": [["Na", "9d", 0.5, 0, 0.5], ["Sc", "9e", 0.5, 0, 0], ["U", "3a", 0, 0, 0], ["Se", "6c", 0, 0, 0.2596], ["Se", "18h", 0.1601, 0.8399, 0.5914]], "relaxed_in": "r²SCAN+rVV10", "starting_structure": "a calculated one from the Alexandria database"}, "values": {"electron_mass_mₑ": 7.2, "electron_masses_by_direction_mₑ": {"in the ab plane": 4.8, "along c": "over 50"}, "electron_density_of_states_mass_mₑ": 7.3, "effective_density_of_conduction_states_at_300_K_per_cm3": 4.9e+20, "distance_to_the_next_conduction_band_of_its_spin_eV": 0.13, "hole_mass_mₑ": 5.7, "hole_masses_by_direction_mₑ": {"in the ab plane": 3.9, "along c": "over 50"}, "hole_density_of_states_mass_mₑ": 5.9, "effective_density_of_valence_states_at_300_K_per_cm3": 3.6e+20, "distance_to_the_next_valence_band_of_its_spin_eV": 0.0}, "ground_state": {"method": "r²SCAN+rVV10", "program": "dft", "energy_above_hull_meV_per_atom": 22, "magnetic_order": "antiferromagnetic"}, "notes_on_the_results": {"notes": ["Electrons: 4.83 mₑ in the ab plane and 290 along c, with a harmonic mean of 7.18. Their density-of-states mass, with all bands and valleys, is 7.29 mₑ. At the edge's own wavevector, the next band of its spin lies 0.32 eV higher. Among the states within 0.1 eV of the edge, that vertical distance falls to about 0.13 eV.", "Holes: 3.89 mₑ in the ab plane and 85 along c, with a harmonic mean of 5.70. Their density-of-states mass, with all bands and valleys, is 5.93 mₑ. At the edge's own wavevector, the next band of its spin lies 0.06 eV lower. Among the states within 0.1 eV of the edge, that vertical distance falls to zero.", "HSE06 puts a band edge in another valley, so the masses may differ from these.", "The gap of these bands, 0.79 eV, is well under HSE06's, 2.12, so their edges may be other states than the real ones, or have other shapes.", "The magnetic cell is twice as large as the crystal's primitive cell. That folds the bands, so the next band can be the same one, brought from another wavevector.", "The remaining notes are on the crystal's structure and ground state.", "A distortion to a lower symmetry strains the crystal by up to 0.3%, which is averaged out in the structure that is given."], "on_the_method": {"known_error": "We have no test on magnets or on bands as narrow as its electrons' and holes', whose masses depend strongly on the functional, and whose real carriers often hop as small polarons."}}, "run_times": {"this_property": ["r²SCAN+rVV10 single point with band energies, 5 runs (30 atoms, 60 k-points, spin-polarised): from 2.4 min (bands at 33 k-points) to 8.6 min (bands at 320 k-points) on 16 vCPUs (Intel Xeon), summing to 28 min.", "BoltzTraP2, band interpolation and Boltzmann transport (30 atoms, 16 bands, 344 irreducible k-points): 9 s on 4 vCPUs (AMD EPYC).", "Together these used 7.4 vCPU-hours."]}}